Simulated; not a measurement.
{"formula": "Mg2ZnWN4", "space_group": "I-42m", "property": "phonon spectrum", "method": {"name": "harmonic phonons by finite displacements in r²SCAN", "program": "The DFT code for the forces and phonopy 4.13 for the interpolation, with our own scripts for the force constants and sums", "known_error": "In our tests of r²SCAN on insulators without moments, the highest optical frequency at Γ, without any longitudinal shift, was typically 1.3% from the measured one (91 crystals) and the entropy at 298 K 1.2% (62), with nine in ten within about 6 and 4%, but one soft polar mode was 30% too low."}, "notes": ["The force constants are from frozen waves at 10 distinct wavevectors, on a superlattice that is at least 13 Å across.", "The LO–TO splitting is from Born charges and ε∞ found by perturbation theory with r²SCAN.", "The sums over the modes are given whether or not the crystal survives to each temperature, and leave out anharmonicity and thermal expansion.", "An instability between the calculated wavevectors could be missed, as could a weak one to a uniform strain.", "The Debye temperature is that of a Debye spectrum with the same mean frequency, and can lie far from the usual one, which rests on the sound waves.", "The dispersion's lines are in the reciprocal axes of the conventional cell, and run from Γ up to the wave that doubles the primitive cell. A point with * is interpolated, which is least sure for the lowest branches, and can make a real mode imaginary. At ζ = 0 the longitudinal modes have their shift for that direction.", "Wavevectors q are in the reciprocal axes of the conventional cell.", "The values leave out spin–orbit coupling.", "The remaining notes are on the crystal's structure and ground state.", "The gap in r²SCAN is typically 20 to 30% too narrow, by our tests."], "values": {"has_imaginary_modes": false, "highest_frequency_cm-1": 918, "optical_frequencies_at_gamma_cm-1": [155, 175, 175, 239, 239, 290, 334, 334, 349, 442, 442, 467, 484, 509, 509, 545, 581, 715, 715, 738, 903], "frequencies_at_zone_boundary_cm-1": {"q = (0, 0, 1)": [98, 98, 141, 165, 167, 167, 205, 205, 247, 330, 335, 335, 445, 445, 450, 508, 511, 511, 570, 608, 724, 724, 827, 918], "q = (1/2, 0, 1/2)": [105, 123, 132, 154, 158, 161, 253, 270, 287, 289, 318, 322, 416, 470, 476, 503, 508, 529, 538, 574, 726, 762, 812, 906], "q = (1/2, 1/2, 0)": [108, 111, 125, 126, 158, 163, 190, 208, 290, 292, 360, 387, 418, 444, 483, 491, 526, 533, 549, 550, 740, 743, 784, 911]}, "dispersion_cm-1": {"(ζ, 0, 0)": {"ζ = 0": [0, 0, 0, 155, 175, 185, 239, 249, 291, 334, 343, 349, 442, 445, 467, 484, 509, 538, 545, 581, 715, 738, 847, 903], "ζ = 1/4*": [56, 69, 99, 145, 174, 174, 249, 254, 297, 300, 334, 346, 429, 457, 471, 493, 516, 531, 542, 578, 718, 742, 838, 903], "ζ = 1/2": [116, 124, 128, 133, 160, 168, 262, 274, 279, 287, 317, 323, 414, 470, 482, 503, 508, 525, 539, 574, 720, 769, 812, 906], "ζ = 3/4*": [110, 118, 124, 156, 164, 175, 230, 231, 260, 311, 321, 343, 424, 456, 462, 505, 518, 521, 557, 575, 723, 766, 809, 912], "ζ = 1": [98, 98, 141, 165, 167, 167, 205, 205, 247, 330, 335, 335, 445, 445, 450, 508, 511, 511, 570, 608, 724, 724, 827, 918]}, "(ζ, ζ, 0)": {"ζ = 0": [0, 0, 0, 155, 175, 185, 239, 249, 291, 334, 343, 349, 442, 445, 467, 484, 509, 538, 545, 581, 715, 738, 847, 903], "ζ = 1/8*": [34, 50, 80, 151, 169, 186, 233, 261, 292, 314, 328, 358, 440, 442, 477, 488, 511, 536, 545, 577, 719, 733, 844, 903], "ζ = 1/4": [67, 98, 136, 143, 152, 173, 216, 268, 293, 295, 313, 365, 440, 440, 490, 498, 519, 519, 551, 567, 728, 728, 829, 905], "ζ = 3/8*": [96, 126, 129, 134, 142, 182, 187, 223, 293, 296, 340, 375, 433, 442, 486, 498, 518, 528, 552, 555, 733, 736, 802, 909], "ζ = 1/2": [108, 111, 125, 126, 158, 163, 190, 208, 290, 292, 360, 387, 418, 444, 483, 491, 526, 533, 549, 550, 740, 743, 784, 911]}, "(0, 0, ζ)": {"ζ = 0": [0, 0, 0, 157, 175, 175, 239, 239, 291, 334, 334, 357, 442, 442, 484, 509, 509, 530, 545, 581, 715, 715, 848, 903], "ζ = 1/4*": [34, 34, 52, 157, 174, 174, 235, 235, 284, 334, 334, 354, 442, 442, 487, 506, 509, 509, 566, 580, 716, 716, 845, 906], "ζ = 1/2": [65, 65, 100, 157, 170, 170, 225, 225, 269, 334, 334, 346, 444, 444, 477, 496, 510, 510, 576, 588, 720, 720, 837, 911], "ζ = 3/4*": [88, 88, 132, 160, 168, 168, 212, 212, 253, 334, 334, 336, 445, 445, 457, 505, 511, 511, 572, 603, 723, 723, 830, 916], "ζ = 1": [98, 98, 141, 165, 167, 167, 205, 205, 247, 330, 335, 335, 445, 445, 450, 508, 511, 511, 570, 608, 724, 724, 827, 918]}}, "density_of_states": {"bin_width_cm-1": 50, "percent_of_modes": [0, 3, 12, 10, 5, 10, 6, 3, 7, 8, 13, 5, 0, 0, 6, 3, 3, 0, 4]}, "mean_frequency_cm-1": 406, "mean_frequency_by_element_cm-1": {"Mg": 330, "Zn": 164, "W": 200, "N": 556}, "debye_temperature_of_the_mean_frequency_K": 779, "widest_gap_cm-1": 107, "branch_groups": [{"branches": 12, "range_cm-1": [0, 387], "kinetic_energy_percent": {"Mg": 38, "Zn": 25, "W": 22, "N": 15}}, {"branches": 8, "range_cm-1": [414, 608], "kinetic_energy_percent": {"N": 81, "Mg": 18}}, {"branches": 3, "range_cm-1": [715, 848], "kinetic_energy_percent": {"N": 91}}, {"branches": 1, "range_cm-1": [903, 918], "kinetic_energy_percent": {"N": 99}}], "zero_point_energy_meV_per_atom": 75.5, "vibrational_free_energy_meV_per_atom": {"50 K": 75, "100 K": 74, "200 K": 66, "298 K": 52, "600 K": -27, "1000 K": -185}, "vibrational_entropy_J_per_K_mol_atoms": {"50 K": 0.9, "100 K": 4.0, "200 K": 11.0, "298 K": 17.3, "600 K": 31.7, "1000 K": 43.7}, "isochoric_heat_capacity_J_per_K_mol_atoms": {"50 K": 2.4, "100 K": 6.8, "200 K": 13.7, "298 K": 17.9, "600 K": 22.6, "1000 K": 24.0}, "isochoric_specific_heat_at_298_K_J_per_g_K": 0.405, "mean_on_site_force_constant_N_per_m": {"Mg": 176, "Zn": 122, "W": 798, "N": 287}, "rms_displacement_along_one_axis_at_298_K_Å": {"Mg": 0.075, "Zn": 0.08, "W": 0.056, "N": 0.073}, "rms_displacement_along_one_axis_at_0_K_Å": {"Mg": 0.05, "Zn": 0.042, "W": 0.026, "N": 0.052}, "rms_displacement_by_axis_at_298_K_Å": {"Mg": {"c": 0.075, "perpendicular to c": 0.075}, "Zn": {"c": 0.085, "perpendicular to c": 0.077}, "W": {"c": 0.056, "perpendicular to c": 0.055}, "N": {"c": 0.075, "perpendicular to c": 0.072}}}, "structure": {"cell": {"a": 4.647, "c": 9.357}, "sites": [["Mg", "4d", 0, 0.5, 0.25], ["Zn", "2a", 0, 0, 0], ["W", "2b", 0, 0, 0.5], ["N", "8i", 0.2319, 0.2319, 0.3842]], "relaxed_in": "r²SCAN", "starting_structure": "a calculated one from the Alexandria database"}, "ground_state": {"method": "r²SCAN", "program": "dft", "energy_above_hull_meV_per_atom": 32, "magnetic_order": "none"}, "notes_on_the_results": {"notes": ["The optical frequencies at Γ are without the shift of the longitudinal modes, which takes none above the highest.", "The zone's boundary is listed only where a wave doubles the cell. The softest mode there has 54% of its kinetic energy on W, 34% on Zn and 10% on N, and moves the atoms mostly perpendicular to c. Zn moves furthest."]}, "run_times": {"this_property": ["r²SCAN single point, 11 runs (8 atoms, 256 k-points): 12 to 23 s each on 4 vCPUs (AMD EPYC), summing to 3.3 min.", "r²SCAN single point, 67 runs: from 9 s (16 atoms, 128 k-points) to 27 s (32 atoms, 64 k-points) on 16 vCPUs (AMD EPYC), summing to 19 min.", "r²SCAN DFPT permittivity and Born charges with their ground state (8 atoms, 128 k-points, further k-points of its own for the field's response): 12 s on 4 vCPUs (AMD EPYC).", "phonopy, phonon spectrum and thermal properties from given force constants (8 atoms): 3 s on 4 vCPUs (AMD EPYC).", "phonopy, phonon density of states from given force constants (8 atoms): 2 s on 4 vCPUs (AMD EPYC).", "phonopy, phonon dispersion from given force constants (8 atoms): 2 s on 4 vCPUs (AMD EPYC).", "Together these used 5.3 vCPU-hours."]}}